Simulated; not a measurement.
{"material": "amorphous SiO₂/largely crystalline HfO₂ with an oxide layer of 75% Zr and 25% Al", "family": "dipole layers between amorphous silica and largely crystalline hafnia", "design": {"dopant": "Zr", "codopant": "Al", "share": 25}, "added_cations_1e14_per_cm2": {"Al": 1.81, "Zr": 5.44}, "method": "Learned potentials made this structure. NEP89 quenched the two films, and PET-MAD relaxed them, and then, with every mass set to 25 u, melted the middle of the stack at 5000 K, held it at 3200 K for 4.5 ps, cooled it to 1400 K in 9 ps and then to 100 K, and relaxed it. r²SCAN at 500 eV (PAW, Γ point, dipole correction) then relaxed it for up to 12 steps, towards 0.12 eV/Å. Atoms tagged 0 stayed where the potentials put them, and those tagged 2 moved as one body. The undoped stacks' and crystalline oxides' values were calculated beforehand in the DFT code, with the same PAW files. A threshold shift is the vacuum step of a blank, which is the same stack with a layer of HfO₂, less this stack's.", "check_against_measurements": "This method missed its check: for six elements, differences between mean shifts were 0.32 V off, where 0.25 was allowed and predicting no change gives 0.44. That supports a large change's direction, and not its size. The other quantities are unchecked. Measured with Al alone, in other stacks: +40 mV for each 10¹⁴/cm² (Suarez-Segovia et al., IEEE Electron Device Letters), and +0.12 V for 0.56 nm of its oxide (Zheng et al., IEEE Transactions on Electron Devices, 2022). No measured shift was compared for Zr.", "limits": "There is no silicon channel, gate metal or fixed charge, and the layer was put at the interface by hand. The potentials have no explicit long-range electrostatics. PET-MAD's energies favour large dipoles more than r²SCAN's do, so it probably exaggerates differences between layers. The slab's free faces can set its gap. The melt's height is fixed by an assumed volume for each oxide, which the added thickness mostly repeats.", "note": "This is one small glass. Its step scatters from glass to glass by 0.6 to 1.2 V, depending on the layer, so only the mean of many is a prediction. A state's shares are as the DFT code divides it among the atoms, and another division would give other shares.", "zero_of_the_shifts": "The blank only adds HfO₂ to HfO₂, which should shift nothing, yet its vacuum step lies 0.26 ± 0.05 V from that of the stack with no layer, for an unknown cause. So the zero of these shifts is unsure by about that much, and those from the blank were mostly more negative than the measured ones. This layer's mean shift is negative from the blank and positive from the stack with no layer, so the calculation doesn't show which way it moves a threshold.", "threshold_shift_of_all_cells_V": {"mean": -0.049, "standard_error": 0.066, "cells": 128, "mean_from_the_stack_with_no_layer": 0.216}, "r2SCAN": {"vacuum_step_hafnia_less_silica_eV": -1.884, "slab_gap_eV": 4.188, "highest_filled_state_shares": {"O": 0.95, "Si": 0.02, "Hf": 0.02, "Al": 0.0, "Zr": 0.01}, "lowest_empty_state_shares": {"O": 0.37, "Si": 0.0, "Hf": 0.22, "Al": 0.0, "Zr": 0.41}, "threshold_shift_V": 0.495, "largest_force_left_eV_per_angstrom": 0.09, "dopants": {"Al": {"effective_coordination_number": 4.4, "oxygen_bond_angstrom": 1.803, "share_of_its_oxygens_on_Si": 0.56, "share_of_its_oxygens_on_Hf": 0.33}, "Zr": {"effective_coordination_number": 5.26, "oxygen_bond_angstrom": 2.074, "share_of_its_oxygens_on_Si": 0.4, "share_of_its_oxygens_on_Hf": 0.57}}, "Si_O_Si_bridges": 40, "oxygens_on_one_Si": 16, "O_O_bonds": 0}, "structure_from_the_learned_potentials": {"cell_angstrom": [10.5, 10.5, 29.0], "elements": "O O O Si O O Si Si O O O O O O Si O O Si Si O O O Si O O Si Si Si Si O O O Si Si O O O O O O O O O Si O Si O O O O O O Si Si Si O Si O Si O Si O O Si O Si Si O O O O O O O Hf O O O Hf O O O Hf O O O O Hf Hf Hf O Hf Hf Hf O Hf Hf O Hf O Hf Hf O O O Hf Hf O O O O O Hf O O O Hf O O O Hf Hf O Hf O Hf Hf O O O O O O O O O Hf O O O O O O O O O Al Al Zr Zr O O O O O O O O O O Zr Zr O O O Zr Zr", "tags": "00101011101100111000011000001111010101111000110011001100011111110000110021212221121112122211212111211121221221111212221222212111111222112222121211111111111111111111111", "positions_angstrom": [[1.993, 1.491, 8.98], [4.124, 2.274, 7.583], [7.272, 1.545, 11.668], [9.264, 4.665, 6.059], [10.258, 8.822, 13.55], [5.684, 2.677, 5.552], [7.442, 9.202, 9.393], [5.391, 6.836, 12.371], [8.521, 3.154, 9.953], [8.797, 4.752, 7.613], [7.833, 9.91, 13.697], [0.966, 5.953, 10.021], [2.145, 7.383, 8.043], [10.11, 0.345, 8.735], [7.432, 6.277, 9.981], [0.419, 10.364, 11.422], [3.497, 3.301, 9.959], [0.971, 0.713, 7.972], [4.201, 2.12, 5.977], [4.209, 0.537, 5.615], [8.827, 8.846, 6.068], [5.188, 0.722, 13.623], [8.385, 2.72, 11.553], [0.707, 1.694, 6.69], [6.186, 9.282, 6.048], [2.077, 8.446, 6.81], [9.853, 7.606, 6.378], [4.667, 9.713, 6.436], [3.503, 2.306, 11.276], [2.1, 8.434, 12.501], [8.94, 5.957, 10.479], [7.352, 7.616, 9.056], [0.854, 7.152, 9.008], [10.368, 5.608, 11.188], [7.365, 2.613, 7.682], [6.512, 6.618, 11.254], [4.688, 10.034, 8.024], [9.744, 2.074, 12.22], [5.018, 8.489, 12.521], [0.621, 8.506, 9.881], [1.973, 2.142, 11.791], [10.065, 7.369, 8.004], [2.804, 2.816, 5.404], [7.881, 3.848, 8.6], [8.677, 9.466, 10.423], [4.792, 2.258, 13.927], [1.689, 9.894, 7.415], [1.978, 3.761, 7.681], [10.428, 6.408, 12.575], [8.622, 7.996, 15.347], [3.549, 8.567, 6.135], [7.71, 10.076, 8.072], [0.671, 2.854, 12.453], [3.486, 8.139, 11.74], [2.926, 2.761, 8.55], [8.186, 3.61, 5.385], [1.425, 3.113, 6.296], [6.183, 9.708, 10.298], [0.993, 9.614, 12.72], [0.33, 4.127, 11.508], [9.057, 9.424, 14.617], [9.408, 10.16, 18.1], [4.233, 0.92, 10.835], [10.216, 9.82, 10.069], [9.304, 6.249, 5.642], [7.235, 2.443, 6.06], [7.643, 9.903, 6.461], [7.726, 0.898, 5.769], [6.854, 4.985, 9.18], [3.856, 6.536, 11.873], [0.268, 4.088, 5.725], [0.856, 7.983, 5.827], [8.157, 4.912, 23.562], [1.331, 1.562, 16.336], [1.613, 3.159, 23.186], [1.374, 5.594, 15.212], [8.155, 1.412, 23.558], [0.142, 10.16, 21.801], [9.528, 8.409, 22.087], [9.235, 1.448, 19.897], [8.833, 5.533, 15.085], [0.14, 3.161, 21.799], [5.384, 8.565, 18.353], [1.659, 0.12, 13.761], [6.713, 5.068, 19.207], [2.864, 10.167, 21.603], [1.448, 6.527, 17.938], [1.614, 10.16, 23.188], [1.614, 6.658, 23.182], [6.864, 6.659, 23.19], [4.137, 6.86, 17.9], [2.685, 3.235, 19.436], [4.28, 8.412, 22.084], [2.629, 10.163, 19.474], [2.908, 8.412, 23.554], [7.952, 10.225, 19.509], [7.833, 6.736, 19.46], [4.005, 8.411, 19.957], [6.86, 3.159, 23.187], [3.514, 8.791, 10.309], [7.888, 3.179, 19.406], [2.665, 6.797, 16.266], [0.465, 1.41, 23.614], [9.258, 6.498, 17.777], [2.908, 4.909, 23.552], [9.528, 1.41, 22.087], [0.085, 1.378, 17.961], [5.717, 8.413, 23.615], [5.39, 3.158, 21.796], [4.054, 10.183, 18.051], [6.566, 10.239, 17.964], [1.436, 4.909, 19.886], [5.273, 4.694, 17.616], [2.866, 6.661, 21.598], [9.266, 8.316, 19.855], [5.392, 6.661, 21.8], [4.275, 1.409, 22.087], [0.467, 4.912, 23.612], [6.925, 7.426, 17.633], [8.116, 10.16, 21.603], [6.863, 10.16, 23.186], [9.526, 4.91, 22.087], [8.158, 8.41, 23.56], [2.779, 6.625, 19.544], [0.467, 8.407, 23.613], [0.067, 4.91, 18.414], [2.122, 3.422, 15.63], [6.732, 1.454, 19.855], [1.357, 10.002, 17.804], [1.474, 3.664, 17.668], [6.685, 8.446, 19.892], [8.114, 6.66, 21.604], [0.142, 6.659, 21.793], [5.716, 4.91, 23.611], [3.965, 1.42, 19.979], [9.432, 3.174, 17.995], [4.279, 4.91, 22.082], [5.714, 1.409, 23.613], [2.861, 3.155, 21.599], [2.906, 1.411, 23.562], [3.999, 4.91, 19.804], [8.112, 3.163, 21.602], [1.485, 1.488, 19.401], [5.394, 10.161, 21.794], [4.352, 2.964, 12.509], [7.94, 3.983, 12.495], [7.933, 6.604, 16.383], [4.5, 10.087, 9.717], [0.091, 8.395, 18.179], [6.443, 10.439, 12.38], [9.186, 4.938, 19.944], [6.638, 5.304, 16.245], [0.714, 8.048, 16.061], [6.073, 3.033, 14.546], [4.042, 2.997, 17.936], [1.496, 8.378, 19.669], [3.145, 8.616, 15.668], [6.537, 2.979, 17.824], [5.882, 6.1, 13.688], [3.663, 4.959, 16.212], [5.337, 1.394, 18.402], [1.608, 10.032, 15.658], [3.609, 2.31, 15.012], [9.926, 10.402, 15.532], [0.999, 3.234, 13.986], [7.116, 4.636, 14.202], [10.353, 6.726, 14.502]]}, "structure_after_r2SCAN": {"cell_angstrom": [10.5, 10.5, 29.0], "elements": "O O O Si O O Si Si O O O O O O Si O O Si Si O O O Si O O Si Si Si Si O O O Si Si O O O O O O O O O Si O Si O O O O O O Si Si Si O Si O Si O Si O O Si O Si Si O O O O O O O Hf O O O Hf O O O Hf O O O O Hf Hf Hf O Hf Hf Hf O Hf Hf O Hf O Hf Hf O O O Hf Hf O O O O O Hf O O O Hf O O O Hf Hf O Hf O Hf Hf O O O O O O O O O Hf O O O O O O O O O Al Al Zr Zr O O O O O O O O O O Zr Zr O O O Zr Zr", "tags": "00101011101100111000011000001111010101111000110011001100011111110000110021212221121112122211212111211121221221111212221222212111111222112222121211111111111111111111111", "positions_angstrom": [[1.993, 1.491, 8.98], [4.124, 2.274, 7.583], [7.137, 1.644, 11.656], [9.264, 4.665, 6.059], [10.088, 8.932, 13.421], [5.684, 2.677, 5.552], [7.39, 9.21, 9.383], [5.26, 6.881, 12.263], [8.484, 3.176, 9.97], [8.797, 4.752, 7.613], [7.651, 10.028, 13.563], [0.933, 5.953, 10.019], [2.145, 7.383, 8.043], [10.11, 0.345, 8.735], [7.352, 6.301, 9.923], [0.365, 10.428, 11.344], [3.496, 3.309, 9.953], [0.971, 0.713, 7.972], [4.201, 2.12, 5.977], [4.209, 0.537, 5.615], [8.827, 8.846, 6.068], [5.013, 0.821, 13.678], [8.302, 2.773, 11.57], [0.707, 1.694, 6.69], [6.186, 9.282, 6.048], [2.077, 8.446, 6.81], [9.853, 7.606, 6.378], [4.667, 9.713, 6.436], [3.445, 2.353, 11.286], [1.993, 8.489, 12.498], [8.864, 6.017, 10.431], [7.257, 7.638, 9.001], [0.854, 7.152, 9.008], [10.279, 5.646, 11.142], [7.365, 2.613, 7.682], [6.41, 6.655, 11.183], [4.688, 10.034, 8.024], [9.649, 2.102, 12.246], [4.885, 8.533, 12.466], [0.599, 8.496, 9.89], [1.897, 2.212, 11.75], [10.065, 7.369, 8.004], [2.804, 2.816, 5.404], [7.881, 3.848, 8.6], [8.645, 9.422, 10.393], [4.647, 2.367, 13.959], [1.689, 9.894, 7.415], [1.978, 3.761, 7.681], [10.336, 6.444, 12.53], [8.44, 8.173, 15.215], [3.549, 8.567, 6.135], [7.71, 10.076, 8.072], [0.575, 2.91, 12.398], [3.36, 8.21, 11.688], [2.926, 2.761, 8.55], [8.186, 3.61, 5.385], [1.425, 3.113, 6.296], [6.128, 9.744, 10.275], [0.886, 9.683, 12.659], [0.17, 4.139, 11.427], [8.894, 9.583, 14.468], [9.138, 10.463, 17.963], [4.219, 0.954, 10.893], [10.173, 9.802, 10.031], [9.304, 6.249, 5.642], [7.235, 2.443, 6.06], [7.643, 9.903, 6.461], [7.726, 0.898, 5.769], [6.821, 4.98, 9.143], [3.73, 6.603, 11.735], [0.268, 4.088, 5.725], [0.856, 7.983, 5.827], [7.888, 5.226, 23.43], [1.084, 1.831, 16.251], [1.344, 3.474, 23.054], [1.128, 5.779, 15.213], [7.886, 1.727, 23.426], [-0.127, 10.475, 21.669], [9.259, 8.724, 21.955], [8.985, 1.749, 19.77], [8.642, 5.711, 15.038], [-0.129, 3.476, 21.667], [5.124, 8.868, 18.2], [1.525, 0.231, 13.671], [6.463, 5.373, 19.103], [2.596, 10.482, 21.471], [1.198, 6.817, 17.844], [1.345, 10.475, 23.056], [1.345, 6.973, 23.05], [6.596, 6.974, 23.058], [3.882, 7.145, 17.794], [2.429, 3.533, 19.316], [4.011, 8.726, 21.952], [2.377, 10.468, 19.35], [2.639, 8.727, 23.422], [7.683, 10.526, 19.37], [7.575, 7.045, 19.325], [3.753, 8.724, 19.822], [6.592, 3.474, 23.055], [3.382, 8.918, 10.286], [7.635, 3.487, 19.277], [2.44, 7.063, 16.179], [0.196, 1.726, 23.482], [9.005, 6.784, 17.656], [2.639, 5.224, 23.42], [9.259, 1.725, 21.955], [-0.174, 1.669, 17.867], [5.448, 8.728, 23.482], [5.121, 3.474, 21.664], [3.782, 10.497, 17.921], [6.306, 10.535, 17.832], [1.177, 5.203, 19.781], [5.029, 4.982, 17.512], [2.598, 6.976, 21.466], [9.01, 8.618, 19.721], [5.124, 6.976, 21.668], [4.006, 1.724, 21.955], [0.198, 5.227, 23.48], [6.673, 7.716, 17.486], [7.847, 10.475, 21.471], [6.594, 10.475, 23.054], [9.257, 5.225, 21.955], [7.889, 8.725, 23.428], [2.522, 6.929, 19.425], [0.198, 8.722, 23.481], [-0.172, 5.204, 18.294], [1.949, 3.654, 15.571], [6.483, 1.752, 19.717], [1.081, 10.293, 17.714], [1.236, 3.943, 17.58], [6.416, 8.747, 19.746], [7.846, 6.975, 21.472], [-0.127, 6.974, 21.66], [5.447, 5.225, 23.479], [3.715, 1.726, 19.85], [9.181, 3.473, 17.88], [4.01, 5.224, 21.95], [5.445, 1.724, 23.481], [2.592, 3.47, 21.467], [2.638, 1.726, 23.43], [3.747, 5.211, 19.676], [7.843, 3.478, 21.47], [1.233, 1.782, 19.294], [5.125, 10.476, 21.662], [4.263, 3.045, 12.513], [7.85, 4.043, 12.504], [7.698, 6.848, 16.265], [4.449, 10.141, 9.699], [-0.16, 8.686, 18.06], [6.211, 10.579, 12.326], [8.937, 5.252, 19.816], [6.421, 5.551, 16.154], [0.534, 8.288, 15.948], [5.93, 3.132, 14.59], [3.783, 3.295, 17.812], [1.237, 8.671, 19.551], [2.965, 8.887, 15.648], [6.29, 3.284, 17.715], [5.713, 6.136, 13.588], [3.462, 5.238, 16.096], [5.082, 1.694, 18.264], [1.416, 10.296, 15.59], [3.439, 2.502, 15.008], [9.75, 10.581, 15.366], [0.912, 3.399, 13.894], [6.975, 4.726, 14.178], [10.155, 6.888, 14.419]]}, "run_times": ["melt and quench of 2 cells with the learned potential PET-MAD, 64 runs (167 atoms): 2,811 to 7,148 s each on 4 vCPUs (AMD EPYC, Intel Xeon).", "r²SCAN relaxation, 128 runs (167 atoms): 130 to 963 s each on 16 vCPUs (AMD EPYC, Intel Xeon).", "HSE06 single point, 4 runs (167 atoms): 444 to 1,041 s each on 16 vCPUs (AMD EPYC, Intel Xeon)."]}